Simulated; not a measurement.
{"formula": "Ca3Co3(AsO4)4", "space_group": "P2_1/c", "property": "electric field gradients and quadrupole couplings", "method": {"name": "r²SCAN+U (U = 2.3 eV on Co)", "program": "dft", "known_error": "In our tests on 74 crystals, none a known magnet or with a U, 83 quadrupole couplings lay typically 10% from the measured ones, but small ones can be far off, and in four salts with nearly degenerate d orbitals Fe's Mössbauer splittings were mostly 1.6 to 3 times too large."}, "notes": ["The gradients are for atoms at rest. Vzz is the tensor's principal value of largest size. A coupling is the size of eQVzz/h, for the isotope's tabulated quadrupole moment Q (Stone, IAEA, INDC(NDS)-0833, 2021). A site's number counts its element's sites in the structure's order.", "The gradients are those of the magnetic state, whose order, uneven filling of the orbitals or slight distortion can give a site a gradient or an asymmetry that the structure's symmetry forbids. Where it makes a site's atoms differ, the largest is given. An NQR line leaves out the hyperfine field of that order, which would split it.", "The remaining notes are on the crystal's structure and ground state.", "In our tests on oxides, the gap in r²SCAN with a U missed measured ones by 0.5 eV on average, and was about as often too wide as too narrow.", "r²SCAN+U can choose the wrong magnetic order, or give one to a crystal that really has none."], "caution": "Some of these results are doubtful; see the notes after them.", "structure": {"cell": {"a": 9.024, "b": 5.066, "c": 17.143, "beta": 116.88}, "sites": [["Ca", "2a", 0, 0, 0], ["Ca", "4e", 0.3135, 0.0379, 0.2699], ["Co", "2d", 0.5, 0, 0.5], ["Co", "4e", 0.1966, 0.5216, 0.3745], ["As", "4e", 0.038, 0.5166, 0.1548], ["As", "4e", 0.4352, 0.5128, 0.5957], ["O", "4e", 0.0289, 0.6478, 0.6417], ["O", "4e", 0.0998, 0.1385, 0.5897], ["O", "4e", 0.149, 0.584, 0.8539], ["O", "4e", 0.1876, 0.0452, 0.7584], ["O", "4e", 0.2548, 0.5635, 0.5068], ["O", "4e", 0.417, 0.1972, 0.9178], ["O", "4e", 0.4365, 0.6224, 0.6876], ["O", "4e", 0.4937, 0.6988, 0.8964]], "relaxed_in": "r²SCAN+U (U = 2.3 eV on Co)", "starting_structure": "a calculated one from the Materials Project"}, "values": {"sites": {"Ca1": {"Vzz_1e21_V_per_m2": 4.55, "asymmetry": 0.35, "isotope": "43Ca", "quadrupole_coupling_size_MHz": 4.49, "highest_NQR_line_MHz": 0.951}, "Ca2": {"Vzz_1e21_V_per_m2": -2.93, "asymmetry": 0.84, "isotope": "43Ca", "quadrupole_coupling_size_MHz": 2.89, "highest_NQR_line_MHz": 0.573}, "Co1": {"Vzz_1e21_V_per_m2": 7.52, "asymmetry": 0.94, "isotope": "59Co", "quadrupole_coupling_size_MHz": 76.3, "highest_NQR_line_MHz": 14.8}, "Co2": {"Vzz_1e21_V_per_m2": -7.57, "asymmetry": 0.15, "isotope": "59Co", "quadrupole_coupling_size_MHz": 76.9, "highest_NQR_line_MHz": 16.4}, "As1": {"Vzz_1e21_V_per_m2": -6.48, "asymmetry": 0.11, "Vzz_axis": "towards a neighbouring O", "isotope": "75As", "quadrupole_coupling_size_MHz": 48.7, "highest_NQR_line_MHz": 24.4}, "As2": {"Vzz_1e21_V_per_m2": 6.63, "asymmetry": 0.78, "Vzz_axis": "towards a neighbouring O", "isotope": "75As", "quadrupole_coupling_size_MHz": 49.8, "highest_NQR_line_MHz": 27.3}, "O1": {"Vzz_1e21_V_per_m2": 11.5, "asymmetry": 0.32, "isotope": "17O", "quadrupole_coupling_size_MHz": 7.15, "highest_NQR_line_MHz": 2.1}, "O2": {"Vzz_1e21_V_per_m2": 13.6, "asymmetry": 0.05, "isotope": "17O", "quadrupole_coupling_size_MHz": 8.43, "highest_NQR_line_MHz": 2.53}, "O3": {"Vzz_1e21_V_per_m2": 11.8, "asymmetry": 0.37, "isotope": "17O", "quadrupole_coupling_size_MHz": 7.33, "highest_NQR_line_MHz": 2.14}, "O4": {"Vzz_1e21_V_per_m2": 11.4, "asymmetry": 0.11, "isotope": "17O", "quadrupole_coupling_size_MHz": 7.04, "highest_NQR_line_MHz": 2.11}, "O5": {"Vzz_1e21_V_per_m2": 13.2, "asymmetry": 0.15, "isotope": "17O", "quadrupole_coupling_size_MHz": 8.19, "highest_NQR_line_MHz": 2.45}, "O6": {"Vzz_1e21_V_per_m2": 10.4, "asymmetry": 0.67, "isotope": "17O", "quadrupole_coupling_size_MHz": 6.42, "highest_NQR_line_MHz": 1.79}, "O7": {"Vzz_1e21_V_per_m2": 13.3, "asymmetry": 0.23, "isotope": "17O", "quadrupole_coupling_size_MHz": 8.26, "highest_NQR_line_MHz": 2.45}, "O8": {"Vzz_1e21_V_per_m2": 12.0, "asymmetry": 0.27, "isotope": "17O", "quadrupole_coupling_size_MHz": 7.43, "highest_NQR_line_MHz": 2.2}}}, "ground_state": {"method": "r²SCAN+U", "program": "dft", "energy_above_hull_meV_per_atom": 13, "magnetic_order": "antiferromagnetic"}, "notes_on_the_results": {"notes": ["By Löwdin's projections, As1's p orbital along the axis of Vzz holds 0.67 electrons, and the two across it 0.68 each on average; As2's p orbital along the axis of Vzz holds 0.67 electrons, and the two across it 0.67 each on average. These counts move charge from anions to cations, so they compare only between sites with like neighbours, and to about 0.03 electron. In our tests an imbalance of under 0.2 electron followed the gradient poorly.", "Where the asymmetry is near 1, Vzz's sign and axis say little.", "The remaining notes are on the crystal's structure and ground state.", "The electrons with a U may settle in several states, and this is the lowest that a search found in this cell."]}, "run_times": {"this_property": ["r²SCAN+U single point with electric field gradients (104 atoms, 36 k-points, spin-polarised): 44 min on 16 vCPUs (AMD EPYC).", "r²SCAN+U single point (104 atoms, 36 k-points, spin-polarised): 20 min on 32 vCPUs (AMD EPYC).", "Together these used 23 vCPU-hours."]}}